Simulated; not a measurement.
{"formula": "CdZn4Se5", "space_group": "I-4m2", "property": "Seebeck coefficient against doping and temperature", "of": {"carriers": "electrons"}, "method": {"name": "Boltzmann equation at a constant relaxation time, on HSE06's bands with spin–orbit coupling, as our own script fitted them to its levels and r²SCAN's", "program": "The DFT code and BoltzTraP2 26.3.1", "known_error": "In our only tests with gaps over 1 eV in r²SCAN, on three oxides and TiCoSb, whose gaps reach 2.2 eV, it fell short of all 14 measured coefficients, typically by a third. Our checks add no k-points between the lines that a note describes, so a value can occasionally be off by several times what they show, above all where many bands cross near an edge, as in a supercell."}, "notes": ["Each mass is that of one parabolic band with as many electrons and the same conductivity or Seebeck coefficient.", "The values without an axis are for grains of all orientations side by side.", "While one sign of carrier conducts, the coefficient depends on how the relaxation time changes with energy, and not on its length. The second set of values has scattering in proportion to the density of states, which in doped crystals missed measurements by more, nearly always falling short, and sometimes had the wrong sign.", "The highest power factor is sought among the dopings of 10¹⁷ to 10²¹ per cm³ that give the coefficient the carriers' own sign, and leave the Fermi level within 0.5 eV of the gap.", "Doping only moves the Fermi level in the static crystal's bands, which is crude at 10²¹ per cm³. Phonon drag and polarons are left out, and whether the crystal can be so doped or so heated isn't calculated.", "The remaining notes are on the crystal's structure and ground state.", "The gap in r²SCAN is typically 20 to 30% too narrow, by our tests."], "caution": "Some of these results are doubtful; see the notes after them.", "structure": {"cell": {"a": 4.057, "c": 28.986}, "sites": [["Cd", "2a", 0, 0, 0], ["Zn", "4e", 0, 0, 0.2019], ["Zn", "4e", 0, 0, 0.3944], ["Se", "2c", 0, 0.5, 0.25], ["Se", "4f", 0, 0.5, 0.0578], ["Se", "4f", 0, 0.5, 0.6537]], "relaxed_in": "r²SCAN", "starting_structure": "a calculated one from the Materials Project"}, "values": {"net_doping_per_cm3": [1e+18, 1e+19, 1e+20, 1e+21], "seebeck_coefficient_microvolt_per_K": {"300 K": [-237, -83, -22, null], "600 K": [-326, -147, -44, null], "900 K": [-381, -194, -64, null]}, "seebeck_coefficient_with_scattering_by_density_of_states_microvolt_per_K": {"300 K": [-191, -51, -5, null], "600 K": [-273, -100, -12, null], "900 K": [-323, -139, -20, null]}, "seebeck_coefficient_by_axis_microvolt_per_K": {"a": {"300 K": [-236, -83, -22, null], "600 K": [-325, -147, -44, null], "900 K": [-381, -194, -66, null]}, "c": {"300 K": [-237, -83, -22, null], "600 K": [-326, -147, -43, null], "900 K": [-381, -194, -61, null]}}, "conductivity_over_relaxation_time_1e18_per_ohm_m_s": {"300 K": [0.2, 1.9, 14, null], "600 K": [0.19, 1.8, 13, null], "900 K": [0.18, 1.7, 13, null]}, "conductivity_over_relaxation_time_by_axis_1e18_per_ohm_m_s": {"a": {"300 K": [0.21, 1.9, 14, null], "600 K": [0.19, 1.8, 14, null], "900 K": [0.18, 1.7, 13, null]}, "c": {"300 K": [0.2, 1.9, 14, null], "600 K": [0.19, 1.8, 13, null], "900 K": [0.18, 1.7, 13, null]}}, "fermi_level_above_the_conduction_band_bottom_eV": {"300 K": [0.0, 0.12, 0.48, null], "600 K": [-0.06, 0.1, 0.47, null], "900 K": [-0.15, 0.06, 0.46, null]}, "conductivity_mass_in_electron_masses": {"300 K": [0.14, 0.15, 0.21, null], "600 K": [0.15, 0.15, 0.21, null], "900 K": [0.16, 0.16, 0.21, null]}, "seebeck_mass_in_electron_masses": {"300 K": [0.13, 0.13, 0.16, null], "600 K": [0.13, 0.14, 0.16, null], "900 K": [0.14, 0.14, 0.16, null]}, "highest_power_factor_over_relaxation_time_1e10_W_per_m_K2_s": {"300 K": 1.4, "600 K": 3.9, "900 K": 7.0}, "doping_at_that_power_factor_per_cm3": {"300 K": 4e+18, "600 K": 1e+19, "900 K": 2e+19}, "seebeck_coefficient_at_that_power_factor_microvolt_per_K": {"300 K": -133, "600 K": -137, "900 K": -139}, "gap_of_these_bands_eV": 1.98}, "ground_state": {"method": "r²SCAN", "program": "dft", "energy_above_hull_meV_per_atom": 9, "magnetic_order": "none"}, "notes_on_the_results": {"notes": ["The bands are r²SCAN's, corrected by a fit to HSE06's own levels at 36 k-points. Near the edges the fit misses a point that is left out of it by about 2 meV, on average.", "The bands have a gap of 1.98 eV, against a gap of 1.47 eV in r²SCAN with spin–orbit coupling.", "The sums count the calculated bands' states within 1.2 eV of the band edges, with BoltzTraP2's limit on the Fermi function's argument (fd._FD_XMAX) set to 60. For the second set, our script finds the mean squared velocity at each energy in bins of 0.005 meV, on up to eight randomly shifted k-meshes.", "BoltzTraP2 interpolated the bands from 163 k-points that symmetry leaves distinct, and misses further points near the edges by about 1 meV. The crystal's lattice planes lie up to 14.5 Å apart, so each k-point near a band edge was put on a line of 12 across the zone, at right angles to those planes. As a check, the sums were repeated with lines of half as many, and with a Fourier series that is smoother from one line to the next, each time with other random shifts. That changes the given tables of Seebeck coefficients and conductivities by 2% or less, with a coefficient's size taken as at least 86 μV/K and at most 500.", "A null Seebeck coefficient at one doping is where the Fermi level would lie over 0.5 eV beyond the gap, which wasn't calculated.", "The remaining notes are on the crystal's structure and ground state.", "Learned potentials relaxed some other structures of this formula and put them higher, and DFT didn't calculate them, so one may still be lower."]}, "run_times": {"this_property": ["r²SCAN+SOC single point with band energies, 4 runs (10 atoms, 49 k-points): from 15 s (bands at 8 k-points) to 62 s (bands at 102 k-points) on 16 vCPUs, summing to 2.2 min.", "r²SCAN+SOC single point with band energies, 2 runs (10 atoms, 49 k-points): 36 s (bands at 7 k-points) and 40 s (bands at 6 k-points) on 4 vCPUs (AMD EPYC).", "Gaussian-process model of a hybrid's correction to the bands, 3 runs: 1 to 2 s each on 4 vCPUs (AMD EPYC), summing to 4 s.", "HSE06+SOC single point with band energies, 3 runs (10 atoms, 25 k-points, light settings): from 3.9 min to 4.6 min (both of those: bands at 9 k-points) on 16 vCPUs (AMD EPYC), summing to 12 min.", "BoltzTraP2, band interpolation and Boltzmann transport, 3 runs (10 atoms, 18 bands): from 17 s (110 irreducible k-points) to 22 s (163 irreducible k-points) on 4 vCPUs (AMD EPYC), summing to 59 s.", "Together these used 4.1 vCPU-hours."]}}